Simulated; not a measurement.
{"formula": "CoAs3", "space_group": "Im-3", "property": "point defect", "of": {"defect": "Se on As's site"}, "method": {"name": "HSE06 supercell at one k-point, with the atoms held where r²SCAN left them after a search in PBEsol, and corrected for its size", "program": "VASP 6.6.1, with our DFT code for the band gap and the permittivities, our DFT code for the step to the valence-band top, and pydefect 0.10.1 for the correction", "known_error": "Twenty donors' levels were 0.13 eV from measured ones on average, but the eight deeper than 0.1 eV were 0.3 off and the worst 1.2. Any check of this hybrid's levels against measurement, here or in the notes, used r²SCAN's step from the supercell's highest filled level to the valence-band top. None was repeated with the hybrid's own step, which is used here. That step is calculated in our DFT code, and is taken to be the same in VASP."}, "notes": ["Only the nearest neighbours are listed, so longer bonds may be left out.", "HSE06 may make the gap of a non-magnetic compound of Co far too wide, as it does pyrite's by over 1 eV, so levels may lie nearer one edge or both than is given."], "caution": "Some of these results are doubtful; see the notes after them.", "structure": {"cell": {"a": 8.2}, "sites": [["Co", "8c", 0.25, 0.25, 0.25], ["As", "24g", 0, 0.1507, 0.3417]], "relaxed_in": "r²SCAN", "starting_structure": "a measured one from the Crystallography Open Database"}, "values": {"host_band_gap_eV": 0.61, "stable_charges": [1, 0], "further_charges_may_be_stable": true, "transition_levels": [{"charges": "+1/0", "above_valence_band_eV": null, "below_conduction_band_eV": null}]}, "ground_state": {"method": "r²SCAN", "program": "our DFT code", "energy_above_hull_meV_per_atom": 0, "magnetic_order": "none"}, "notes_on_the_results": {"notes": ["Charges from +1 to −1 were calculated, in a supercell of 64 atoms whose images lie 11.6 Å apart. There, at one mean-value k-point, away from Γ, VASP relaxed ten defect structures with PBEsol, and then, with r²SCAN, the best at each charge that the defect held. A relaxation stops, often at its first step in the second functional, once it is predicted to gain under 4 meV more in the first or 8 meV in the second, and that gain is counted. One that runs out of steps may have up to 50 meV left. The size correction (after Kumagai and Oba) uses a static permittivity of 24, from our DFT code's perturbation theory with r²SCAN. That functional gives this crystal a direct gap of only 0.18 eV, so the permittivity is a rough one, from a coarse k-mesh that avoids the points of high symmetry.", "VASP then ran HSE06 on two of the defect's structures and on the perfect cell, with the atoms held. Those are the states that were stable in r²SCAN or might become so, and the hybrid hasn't tested any other charge. The valence-band top is the perfect cell's highest level, moved by HSE06's own step from its k-point to the true top, and the gap of 0.6 eV is HSE06's by our DFT code. The step from the perfect cell's highest filled level to the valence-band top is 1.09 eV, by two HSE06 runs in our DFT code on r²SCAN's structures: the perfect supercell at its one k-point, and the crystal's own cell on a k-mesh. Having only one k-point shifts that level, usually downwards through the exact exchange, and counting the step from it cancels that error.", "A carrier is widely spread in the hybrid. In so small a cell its exchange with itself and the size correction then make its level too deep, so that isn't settled.", "As the Fermi level rises through the gap, the defect's charge goes from +1 to 0. (+1/0) isn't settled, and came out 0.14 eV above the valence-band top and 0.47 eV below the conduction-band bottom. No negative state was found to be stable in the gap.", "Counting from the valence-band top, the study from r²SCAN's energies, in the same gap, has (+1/0) shallow, about 0.023 eV from the conduction-band bottom by a hydrogen-like model.", "At a charge of +1, it has 2 Co at 2.32 Å and 2 As at 2.52 to 2.70 Å, where As had 2 Co at 2.33 Å and 2 As at 2.47 to 2.60 Å. At a charge of 0, with one unpaired electron and 63% of the atoms' spin on four Co, it has 2 Co at 2.32 Å and 2 As at 2.52 to 2.71 Å, where As had 2 Co at 2.33 Å and 2 As at 2.47 to 2.60 Å.", "At a charge of 0 a carrier has a wide orbital, which in so small a cell gains up to 0.12 eV too much by exchange with itself, so it may be bound that much less.", "At a charge of −1 the extra electrons spread widely from each of the search's usual starting structures that settled in PBEsol, whose conduction band lies too low. So four distorted starting structures were relaxed again at a k-point where that band lies 0.15 eV higher. None gave a settled structure with those electrons localised in the gap. A DX centre isn't ruled out.", "The remaining notes are on the crystal's structure and ground state.", "In r²SCAN, a gap as narrow as this crystal's is often half the real one, or less."]}, "run_times": {"this_property": ["Our DFT code, r²SCAN single point (16 atoms, 32 k-points): 14 s on 4 vCPUs (Intel Xeon Platinum 8175M).", "Our DFT code, HSE06 single point with band energies, 2 runs (16 atoms, 4×4×4 k-mesh): 55 s (bands at 2 k-points) and 2.3 min (bands at 1 k-point) on 16 vCPUs.", "Our DFT code, r²SCAN single point with band energies (16 atoms, 4×4×4 k-mesh, bands at 4 k-points): 8 s on 4 vCPUs (Intel Xeon 6975P-C).", "Our DFT code, r²SCAN DFPT permittivity and Born charges with their ground state (16 atoms, 3×3×3 k-mesh): 26 min on 4 vCPUs (Intel Xeon 6975P-C).", "Our DFT code, r²SCAN DFPT Γ-point phonons with their ground state (16 atoms, 3×3×3 k-mesh): 93 min on 4 vCPUs (Intel Xeon Platinum 8124M).", "pydefect, finite-size charge corrections, 10 runs: 2 to 4 s each on 4 vCPUs (AMD EPYC), summing to 22 s.", "Our DFT code, HSE06 single point of the perfect supercell for the step to the valence-band top (64 atoms, 1 k-point): 50 s on 16 vCPUs (Intel Xeon).", "Our DFT code, HSE06 single point with band edges for the step to the valence-band top (16 atoms, 125 k-points): 1.9 min on 16 vCPUs (Intel Xeon).", "Its runs, timed or not, include those on the perfect crystal, and the semilocal search for the defect's structures."]}}